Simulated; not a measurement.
{"formula": "Ca2Rh3Al9", "space_group": "C2/c", "property": "relaxed structure and formation energy", "method": {"name": "r²SCAN", "program": "dft", "known_error": "On alloys and other crystals with few anions or none in our tests, it missed measured formation enthalpies by 0.05 eV per atom and volumes by 1.5% on average. Its competing phases and elements may have used any of our builds. Put on one zero, their energies agreed within 0.13 meV per atom in nine of ten, but about one magnetic run in fifty ended in another state."}, "notes": ["A learned potential took the relaxation's first steps, and DFT finished it. No distortion of lower symmetry was looked for, except any that an order of spins or orbitals brings, so the crystal may be unstable against one.", "The hull is built from a list of measured and predicted phases of these elements, in the same method. Most of those were relaxed by a learned potential and then loosely by DFT, which in a few left the potential's cell as it was.", "In our tests the cohesive energies of 22 transition metals missed by 0.4 eV per atom on average, and a compound carries its elements' errors in proportion.", "The states at the Fermi level are averaged over about 0.1 eV.", "A label such as Rh1 counts that element's sites, in the structure's order.", "The formation energy is relative to fcc Ca, fcc Rh and fcc Al."], "values": {"formation_energy_eV_per_atom": -0.751, "energy_above_hull_meV_per_atom": 12, "cohesive_energy_eV_per_atom": 4.52, "band_gap_eV": 0.0, "states_at_fermi_level_per_eV_per_atom": 0.37, "unenhanced_sommerfeld_coefficient_mJ_per_K2_per_mol_of_atoms": 0.87, "density_g_per_cm3": 4.44, "volume_Å3_per_atom": 16.88, "magnetic_order": "none", "dimensions_of_bonding": 3, "is_polar": false, "nearest_neighbours_Å": {"Rh–Al": 2.55, "Ca–Al": 3.06}, "neighbours": {"Ca": "11 Al at 3.06 to 3.17 Å and 6 Rh at 3.42 to 3.51 Å", "Rh1": "8 Al at 2.57 to 2.61 Å", "Rh2": "8 Al at 2.55 to 2.60 Å and 4 Ca (1 at 3.42, 2 at 3.47 and 1 at 3.51 Å)", "Al1 and Al4": "2 Rh at 2.59 to 2.61 Å, 6 Al at 2.72 to 2.92 Å and 2 Ca at 3.06 to 3.10 Å", "Al2 and Al5": "3 Rh at 2.55 to 2.59 Å, 5 Al at 2.73 to 2.88 Å and 3 Ca at 3.06 to 3.09 Å", "Al3": "3 Rh (1 at 2.58 and 2 at 2.60 Å), 5 Al at 2.65 to 2.92 Å and 2 Ca at 3.16 and 3.17 Å"}, "lowest_mixture_of_other_formulas": [{"formula": "Ca3Rh4Al12", "space_group": "P6_3/mmc", "share_of_atoms": 0.887, "formation_energy_eV_per_atom": -0.768}, {"formula": "Rh2Al5", "space_group": "P6_3/mmc", "share_of_atoms": 0.077, "formation_energy_eV_per_atom": -0.797, "structure_is_from": "the Materials Project"}, {"formula": "CaRh2Al10", "space_group": "Cmcm", "share_of_atoms": 0.036, "formation_energy_eV_per_atom": -0.566, "structure_is_from": "Alexandria"}], "energy_above_that_mixture_meV_per_atom": 12}, "structure": {"cell": {"a": 13.083, "b": 7.491, "c": 10.576, "beta": 114.24}, "sites": [["Ca", "8f", 0.169, 0.0832, 0.2492], ["Rh", "4c", 0.25, 0.25, 0], ["Rh", "8f", 0.0861, 0.2417, 0.5006], ["Al", "4e", 0, 0.3702, 0.25], ["Al", "8f", 0.0604, 0.0865, 0.9303], ["Al", "8f", 0.0981, 0.4168, 0.0494], ["Al", "8f", 0.1033, 0.3151, 0.7478], ["Al", "8f", 0.2255, 0.4182, 0.4338]], "relaxed_in": "r²SCAN", "before_relaxation": {"source": "a calculated one from the Alexandria database", "space_group": "C2/c", "cell": {"a": 13.153, "b": 7.526, "c": 10.627, "beta": 114.23}, "sites": [["Ca", "8f", 0.169, 0.0827, 0.2492], ["Rh", "4c", 0.25, 0.25, 0], ["Rh", "8f", 0.086, 0.2419, 0.5006], ["Al", "4e", 0, 0.3692, 0.25], ["Al", "8f", 0.0598, 0.086, 0.9285], ["Al", "8f", 0.0992, 0.4166, 0.0525], ["Al", "8f", 0.1035, 0.315, 0.748], ["Al", "8f", 0.2251, 0.4177, 0.4323]]}}, "notes_on_the_results": {"notes": ["Another structure of this formula, one built by analogy with a form of Ca₂Ir₃Al₉, in space group Cmcm, lies 2 meV per atom below the crystal, which counts as a tie, and has nearly the same volume.", "No lower state came from starting with parallel or opposed spins."]}, "run_times": {"relaxation_and_ground_state": ["The learned potential PET-MAD, first guess at the structure, which DFT may not use (28 atoms): 16 s on 4 vCPUs (AMD EPYC).", "r²SCAN single point (28 atoms, 18 k-points, spin-polarised): 34 s on 4 vCPUs (Intel Xeon).", "r²SCAN single point, 10 runs: from 11 s to 43 s (both of those: 28 atoms, 72 k-points, spin-polarised, light settings) on 16 vCPUs, summing to 3.6 min.", "r²SCAN relaxation (28 atoms, 100 k-points, 5 steps): 23 s on 16 vCPUs (Intel Xeon).", "r²SCAN single point with band energies (28 atoms, 108 k-points, bands at 161 k-points): 17 s on 16 vCPUs (AMD EPYC).", "Together these used 71 vCPU-minutes."]}}